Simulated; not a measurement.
{"formula": "CaNi2As2", "space_group": "P-3m1", "property": "relaxed structure and formation energy", "method": {"name": "r²SCAN", "program": "dft", "known_error": "On compounds other than oxides and halides in our tests, it missed measured formation enthalpies by 0.06 eV per atom and volumes by 1.6% on average. Its competing phases and elements may have used any of our builds. Put on one zero, their energies agreed within 0.13 meV per atom in nine of ten, but about one magnetic run in fifty ended in another state."}, "notes": ["A learned potential took the relaxation's first steps, and DFT finished it. No distortion of lower symmetry was looked for, except any that an order of spins or orbitals brings, so the crystal may be unstable against one.", "The hull is built from a list of measured and predicted phases of these elements, in the same method. Most of those were relaxed by a learned potential and then loosely by DFT, which in a few left the potential's cell as it was.", "In our tests the cohesive energies of 22 transition metals missed by 0.4 eV per atom on average, and a compound carries its elements' errors in proportion.", "The states at the Fermi level are averaged over about 0.1 eV.", "The formation energy is relative to fcc Ca, ferromagnetic fcc Ni and black As (not its usual form)."], "values": {"formation_energy_eV_per_atom": -0.673, "energy_above_hull_meV_per_atom": 53, "cohesive_energy_eV_per_atom": 4.1, "band_gap_eV": 0.0, "states_at_fermi_level_per_eV_per_atom": 0.58, "unenhanced_sommerfeld_coefficient_mJ_per_K2_per_mol_of_atoms": 1.37, "density_g_per_cm3": 5.71, "volume_Å3_per_atom": 17.86, "magnetic_order": "none", "dimensions_of_bonding": 3, "is_polar": false, "nearest_neighbours_Å": {"Ni–As": 2.28, "Ca–As": 2.97}, "neighbours": {"Ca": "6 As at 2.97 Å [CaAs₆ octahedron, angles 83 to 97°]", "Ni": "4 As (1 at 2.28 and 3 at 2.34 Å) and 3 Ni at 2.83 Å [NiAs₄ tetrahedron, angles 104 to 114°]", "As": "4 Ni (1 at 2.28 and 3 at 2.34 Å) and 3 Ca at 2.97 Å"}, "shortest_distances_of_other_pairs_Å": {"Ca–Ni": 3.37, "Ca–Ca": 3.93}, "lowest_mixture_of_other_formulas": [{"formula": "CaNi5As3", "space_group": "Cmcm", "share_of_atoms": 0.5, "formation_energy_eV_per_atom": -0.536, "structure_is_by_analogy": true}, {"formula": "CaAs", "space_group": "P-62m", "share_of_atoms": 0.289, "formation_energy_eV_per_atom": -1.288, "structure_is_from": "the Materials Project"}, {"formula": "Ni11As8", "space_group": "P4_12_12", "share_of_atoms": 0.211, "formation_energy_eV_per_atom": -0.309, "structure_is_from": "the Materials Project"}], "energy_above_that_mixture_meV_per_atom": 33}, "measured": ["Measured on CaNi2As2 (I4/mmm): Sommerfeld coefficient 1.86 mJ/(K² mol of atoms) (from 2 to 10 K, from the heat capacity, on a single crystal).", "Measured on CaNi2As2 (I4/mmm): band gap 0 eV (a metal, no gap)."], "structure": {"cell": {"a": 3.926, "c": 6.693}, "sites": [["Ca", "1a", 0, 0, 0], ["Ni", "2d", "1/3", "2/3", 0.3728], ["As", "2d", "1/3", "2/3", 0.7139]], "relaxed_in": "r²SCAN", "before_relaxation": {"source": "a calculated one from the Alexandria database", "space_group": "P-3m1", "cell": {"a": 3.969, "c": 6.702}, "sites": [["Ca", "1a", 0, 0, 0], ["Ni", "2d", "1/3", "2/3", 0.3724], ["As", "2d", "1/3", "2/3", 0.716]]}}, "notes_on_the_results": {"notes": ["Through its 6 As, Ca shares edges with 6 Ca and 6 Ni, and corners with 12 Ni. Through its 4 As, Ni shares edges with 3 Ca and 3 Ni, and corners with 6 Ca and 6 Ni (Ni–As–Ni 114°).", "The crystal lies 53 meV per atom above another structure of this formula, one from the Materials Project in space group I4/mmm. That structure has a formation energy of −0.726 eV per atom and 16.3 Å³ per atom, and is listed with 5 atoms in its primitive cell. On its own mesh of k-points, that structure's gap is zero in r²SCAN. The Materials Project or the COD lists a sample in that space group.", "No lower state came from starting with parallel or opposed spins."]}, "run_times": {"relaxation_and_ground_state": ["The learned potential PET-OMat, first guess at the structure, which DFT may not use (5 atoms): 13 s on 4 vCPUs (AMD EPYC).", "r²SCAN single point, 10 runs: from 6 s (5 atoms, 144 k-points, spin-polarised) to 22 s (5 atoms, 1,352 k-points) on 4 vCPUs (Intel Xeon), summing to 2.0 min.", "r²SCAN single point, 2 runs (10 atoms, 288 k-points, spin-polarised, light settings): 11 to 15 s each on 16 vCPUs (Intel Xeon).", "r²SCAN relaxation (5 atoms, 450 k-points, 5 steps): 16 s on 4 vCPUs (Intel Xeon).", "r²SCAN single point with band energies (5 atoms, 576 k-points, bands at 320 k-points): 16 s on 4 vCPUs (Intel Xeon).", "Together these used 18 vCPU-minutes."]}}